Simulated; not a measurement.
{"formula": "ZrAuAl", "space_group": "P6_3mc", "property": "orbital make-up of the electronic states", "method": {"name": "r²SCAN, with Löwdin's projections of the states", "program": "our DFT code", "known_error": "In our tests on 61 crystals, our DFT code and VASP agreed within 0.05 eV on a centre and 1 point on a share nine times in ten, but another choice of orbitals often changes a share by 10 to 60% of itself, and typically moves a centre by 0.1 eV, or by 0.3 for an early metal's d and 0.7 for a metal's p."}, "notes": ["Our DFT code projects the states on free atoms' orbitals, made orthogonal by Löwdin's method, and our own script averages over energy, so counts and shares are approximate.", "A shell's centre is the mean energy of the middle 80% of its filled states, over all its element's atoms, and its marks are the means around their 10% and 90% points. Its count includes its share of the bonds, so a formally empty shell has one too.", "Energies are from the Fermi level, and states are counted down to −12 eV, or −17 for Zr 4d and Al 3p. A shell may have gaps between its marks, so its centre is a mean and needn't be a level. Weight in a distant band can pull a mark far out, and the centre too.", "Densities of states are of both spins, and are converged to about 5%, except beside narrow peaks and in dips. Those at the Fermi level are averaged over about 0.1 eV, so beside a steep edge they take in its tail.", "The rest of the states lies in shells that aren't named, such as most elements' outer s, or in no orbital, as between the atoms. Most metals' empty p shells aren't projected on, so their neighbours' counts and shares take in part of that weight.", "These states are calculated without spin–orbit coupling, which would split Au 5d."], "values": {"filled_shells": {"Zr 4d": {"electrons_per_atom": 3.1, "centre_eV": -2.4, "lower_mark_eV": -6.4, "upper_mark_eV": -0.6}, "Au 5d": {"electrons_per_atom": 9.5, "centre_eV": -5.79, "lower_mark_eV": -6.6, "upper_mark_eV": -4.5}, "Al 3p": {"electrons_per_atom": 2.6, "centre_eV": -3.01, "lower_mark_eV": -6.6, "upper_mark_eV": -0.8}}, "states_at_the_fermi_level_per_eV_per_atom": 0.26, "mean_states_per_eV_per_atom_in_ranges_from_the_fermi_level": {"−1.5 to 0 eV": 0.57, "−0.3 to 0 eV": 0.11, "0 to 0.3 eV": 0.4, "0 to 1.5 eV": 0.62}, "shares_at_the_fermi_level_percent": {"Zr 4d": 71, "Al 3p": 14, "Au 5d": 11, "the rest": 4}, "states_at_the_fermi_level_per_eV_per_atom_of_its_element": {"Zr 4d": 0.56, "Au 5d": 0.082, "Al 3p": 0.11}}, "structure": {"cell": {"a": 4.405, "c": 6.7}, "sites": [["Zr", "2a", 0, 0, 0], ["Au", "2b", "1/3", "2/3", 0.1871], ["Al", "2b", "1/3", "2/3", 0.7705]], "relaxed_in": "r²SCAN", "starting_structure": "a calculated one, made by putting other elements into a structure from the Materials Project or the Crystallography Open Database and relaxing it with the learned potential PET-OMat"}, "ground_state": {"method": "r²SCAN", "program": "our DFT code", "energy_above_hull_meV_per_atom": 0, "magnetic_order": "none"}, "notes_on_the_results": {"notes": ["Within 1.5 eV of the Fermi level the density of states, per eV and atom and averaged over about 0.1 eV, is highest (1.17) at +1.45 eV. Within 1.5 eV of the Fermi level it is lowest (0.084) at −0.20 eV."]}, "run_times": {"this_property": ["Our DFT code, r²SCAN single point with density of states (6 atoms, 486 k-points, 2,890-point k-mesh for the density of states): 42 s on 4 vCPUs (AMD EPYC)."]}}